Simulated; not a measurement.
{"formula": "La2TcPt3Si4", "space_group": "P-4m2", "property": "orbital make-up of the electronic states", "method": {"name": "r²SCAN, with Löwdin's projections of the states", "program": "our DFT code", "known_error": "In our tests on 61 crystals, our DFT code and VASP agreed within 0.05 eV on a centre and 1 point on a share nine times in ten, but another choice of orbitals often changes a share by 10 to 60% of itself, and typically moves a centre by 0.1 eV, or by 0.3 for an early metal's d and 0.7 for a metal's p."}, "notes": ["Our DFT code projects the states on free atoms' orbitals, made orthogonal by Löwdin's method, and our own script averages over energy, so counts and shares are approximate.", "A shell's centre is the mean energy of the middle 80% of its filled states, over all its element's atoms, and its marks are the means around their 10% and 90% points. Its count includes its share of the bonds, so a formally empty shell has one too.", "Energies are from the Fermi level, and states are counted down to −12 eV, or −17 for La 5d and Si 3p. A shell may have gaps between its marks, so its centre is a mean and needn't be a level. Weight in a distant band can pull a mark far out, and the centre too.", "Densities of states are of both spins, and are converged to about 5%, except beside narrow peaks and in dips. Those at the Fermi level are averaged over about 0.1 eV, so beside a steep edge they take in its tail.", "The rest of the states lies in shells that aren't named, such as most elements' outer s, or in no orbital, as between the atoms. Most metals' empty p shells aren't projected on, so their neighbours' counts and shares take in part of that weight.", "The d shell of La is wide enough to take in part of the neighbours' states, so its weight in the filled states and at the Fermi level can be too high.", "The f shell of La is empty in the free atom, so its count is mixed in from other states, and its weight in the filled states and at the Fermi level depends much on the projection.", "These states are calculated without spin–orbit coupling, which would split Pt 5d."], "structure": {"cell": {"a": 4.269, "c": 9.957}, "sites": [["La", "2g", 0, 0.5, 0.256], ["Tc", "1a", 0, 0, 0], ["Pt", "1b", 0.5, 0.5, 0], ["Pt", "2g", 0, 0.5, 0.6215], ["Si", "1c", 0.5, 0.5, 0.5], ["Si", "1d", 0, 0, 0.5], ["Si", "2g", 0, 0.5, 0.8769]], "relaxed_in": "r²SCAN", "starting_structure": "a calculated one from the Alexandria database"}, "values": {"filled_shells": {"La 5d": {"electrons_per_atom": 2.2, "centre_eV": -2.97, "lower_mark_eV": -8.2, "upper_mark_eV": -0.4}, "La 4f": {"electrons_per_atom": 0.2, "centre_eV": -2.09, "lower_mark_eV": -5.8, "upper_mark_eV": -0.3}, "Tc 4d": {"electrons_per_atom": 6.4, "centre_eV": -1.98, "lower_mark_eV": -4.9, "upper_mark_eV": -0.6}, "Pt 5d": {"electrons_per_atom": 8.9, "centre_eV": -4.34, "lower_mark_eV": -6.2, "upper_mark_eV": -2.2}, "Si 3p": {"electrons_per_atom": 2.8, "centre_eV": -3.79, "lower_mark_eV": -7.3, "upper_mark_eV": -0.8}}, "states_at_the_fermi_level_per_eV_per_atom": 0.33, "mean_states_per_eV_per_atom_in_ranges_from_the_fermi_level": {"−1.5 to 0 eV": 0.58, "−0.3 to 0 eV": 0.39, "0 to 0.3 eV": 0.33, "0 to 1.5 eV": 0.36}, "shares_at_the_fermi_level_percent": {"La 5d": 28, "Si 3p": 26, "Tc 4d": 21, "Pt 5d": 11, "La 4f": 3, "the rest": 11}, "states_at_the_fermi_level_per_eV_per_atom_of_its_element": {"La 5d": 0.46, "La 4f": 0.054, "Tc 4d": 0.69, "Pt 5d": 0.12, "Si 3p": 0.22}}, "ground_state": {"method": "r²SCAN", "program": "our DFT code", "energy_above_hull_meV_per_atom": 0, "magnetic_order": "none"}, "notes_on_the_results": {"notes": ["Within 1.5 eV of the Fermi level the density of states, per eV and atom and averaged over about 0.1 eV, is highest (0.92) at −0.80 eV. It stays above half of that from −2.88 to −0.28 eV, which reaches beyond those 1.5 eV. Within 1.5 eV of the Fermi level it is lowest (0.31) at +1.30 eV."]}, "run_times": {"this_property": ["Our DFT code, r²SCAN single point with density of states (10 atoms, 256 k-points, 1,575-point k-mesh for the density of states): 37 s on 16 vCPUs (Intel Xeon)."]}}